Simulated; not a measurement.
{"title": "the dangling bond of (*Si)₂(*SiH)Si• taking Cl from Cl₂, on Si(100)-(2×1), with one H on each dimer atom", "sort": "a dangling bond's halogenation", "process": "chemical etching, by neutral molecules or atoms in a vacuum, with no ions, light or solvent", "equation": "(*Si)₂(*SiH)Si• + Cl₂(g) → (*Si)₂(*SiH)SiCl + Cl(g)", "notation": "A star marks an atom that is bound to the rest of the solid, a dot a dangling bond, and (g) one molecule or atom in the gas.", "surface": "Si(100)-(2×1), with one H on each dimer atom. On the reacting Si atom, H was taken off, which leaves a dangling bond.", "molecules": ["Cl₂, chlorine"], "series": [{"series": "A dangling bond takes a halogen from a molecule (the surface: Si(100)-(2×1), with one H on each dimer atom; the site: 1; the atom's end groups: none; the atom's bonds to the solid: 3)", "what_changes": "the etchant", "here": "Cl₂"}, {"series": "A dangling bond takes a halogen from a molecule (the etchant: Cl₂; the atom's end groups: none; the atom's bonds to the solid: 3)", "what_changes": "the surface and its site", "here": "Si(100)-(2×1), with one H on each dimer atom; site 1; (*Si)₂(*SiH)Si"}], "method": {"slab": "The slab was cut from the bulk crystal, with 7 atomic layers and an H-capped back. The lowest 2 layers and their H are held. For this record DFT relaxed all but the 32 held atoms of the slab's 79 (Si₅₆H₂₃), in a periodic cell of 10.87 by 10.87 Å at 90° (1.18 nm²) that is 25 Å high. The cell's sides and the held atoms' places were set beforehand, with our DFT code, another plane-wave PAW code.", "dft": "Plane-wave PAW DFT in VASP 6.6.1, with a cutoff of 500 eV, a 2×2 mesh of k-points shifted from Γ by 0.5 and 0.5 of a step, Gaussian smearing of 0.01 eV and a dipole correction. Each gas is one molecule in a box, at the same cutoff. The PAW datasets are VASP's Cl_h, H_GW and Si, whose projectors are applied in real space on slabs. Structures were converged on r²SCAN+rVV10's own forces, to 0.03 eV/Å unless a doubt says otherwise, by our optimiser, in which a learned potential only chooses the next point. Each energy is then a single point from a fresh start, with its total moment held at a whole number. Where a closed shell on a slab had orbitals that polarise easily, or a narrow gap, a start with opposed moments was tried too, and a triplet if that won, if the gap was narrow or, in r²SCAN+rVV10, if one atom had filled and empty levels close together. A molecule with a small gap was tried at other total moments. Other methods began from r²SCAN+rVV10's moments, and on a slab kept an open shell's total. The lowest state is given, and that search can miss a lower one. The values in HSE06-D3(BJ), rev-vdW-DF2 and RPBE are such single points on r²SCAN+rVV10's structures, and not those methods' own minima or saddles. RPBE has no dispersion term, so can put a state that dispersion binds, as it does a large adsorbed molecule, far too high. Short launches in RPBE start each run, seed its spins, and print the charges of r²SCAN+rVV10's orbitals, which they then hold still. Their energies and forces, of which VASP can warn, aren't used. HSE06's exact exchange is on VASP's coarser grid (PRECFOCK = Fast), which by an estimate puts about 1% of such cases off by 0.02 to 0.05 eV, or over 10% of a small value.", "search": "Paths were searched with the potential PET-MAD (PET-MAD-S 1.6, learned from r²SCAN without spin), with D3(BJ) added. From 1 choice of reacting atoms it relaxed 80 poses with the bonds half made, tried to climb from 16 of them to saddles, and drove the bonds from 10 other starts, and found 10 paths, repeats included. One of the lowest paths was then tried in DFT. Each saddle has a negative curvature in DFT, and was followed down on both sides. A lower path, or another reaction altogether, may exist. Any barrier between the gas and the path's start wasn't searched for in DFT. Beside those counts, a second search from 40 new starts, with another learned potential, offered DFT no further path. The lowest product was also sought by a second search, from new starts.", "zero_point_terms": "They are harmonic, from the vibrations of 7 atoms at and around the reacting bonds, with all the others held. DFT's are from central differences of 0.03 Å, which soften the turning of an X–H, so that a free H₂'s or HF's reads up to about 200i cm⁻¹. "}, "known_errors": ["For five abstractions of H from silanes and germane by H or Br atoms in the gas, whose measured activation energies are 0.03 to 0.22 eV, r²SCAN+rVV10 and HSE06-D3(BJ) gave no barrier, and CCSD(T) on r²SCAN+rVV10's paths was 67% too low, so all missed our mark. These checks, and any counts of repeated searches, are from calculations in our DFT code, another code. The quickest 26 of 28 steps that were searched afresh in both codes had the same sort of outcome, though in one a search found only a part of the path. Their r²SCAN+rVV10 barriers and other energies differed by a mean 0.018 eV (under 2%), and by at most 0.05 eV but for two reaction energies (0.13 and 0.28 eV), whose searches probably found different products. The other 2 weren't compared.", "In a random 44 steps with a whole barrier, a harder search from another seed moved that by a mean 0.04 eV (3%), and lowered no highest saddle by over 0.05 eV, but in two it found only a barrier 0.3 or 0.5 eV (5 or 48%) higher. Of eight with a partial or stray path, it lowered one by 1.05 eV (75% of those barriers' mean). Of 11 with no barrier, it gave a saddle in one. ", "Energies are electronic ones, extrapolated to no smearing, with no zero-point, thermal or entropy terms and no spin–orbit coupling. They hold for this slab and coverage, and the slab's size wasn't varied for this case."], "doubts": ["Semilocal DFT spreads an unpaired electron too widely, which usually lowers a radical's barriers, and can remove them.", "Spin–orbit coupling is left out. It would lower the freed halogen atom, so the reaction energy is too high, and more so for Br than for Cl.", "This is the flat monohydride, whereas a wafer that was last cleaned in HF is rougher and richer in H.", "Some of these results are doubtful; see the notes after them."], "reacting_bonds": {"mechanism_searched": "The reacting Si atom takes Cl from the molecule, whose rest leaves as a radical.", "site_and_mechanism": "directly", "bonds_to_form": ["Si49–Cl80"], "bonds_to_break": ["Cl80–Cl81"]}, "outcome": "One saddle was found on the path. The step's largest rise is from the path's end to the products apart.", "values": [{"quantity": "barrier", "definition": "The energy of the saddle less that of the path's start.", "eV": {"r²SCAN+rVV10": 0.11, "HSE06-D3(BJ)": 0.23, "rev-vdW-DF2": 0.02, "RPBE": 0.14}, "agreement": "The slab's 3 methods with dispersion span 0.21 eV, or 191% of r²SCAN+rVV10's value.", "zero_point_term_to_add_eV": {"r²SCAN+rVV10": -0.01}}, {"quantity": "saddle's energy from the gas", "definition": "The energy of the saddle less that of the reactants apart. It's negative where the saddle lies below the gas's level.", "eV": {"r²SCAN+rVV10": -0.19, "HSE06-D3(BJ)": -0.08, "rev-vdW-DF2": -0.32, "RPBE": 0.24}, "agreement": "The slab's 3 methods with dispersion agree on the sign, and span 0.24 eV, or 126% of r²SCAN+rVV10's value. RPBE, without dispersion, has the opposite sign to r²SCAN+rVV10.", "zero_point_term_to_add_eV": {"r²SCAN+rVV10": 0.0}}, {"quantity": "reverse barrier, with further reactions", "definition": "The energy of the saddle less that of the path's end. It isn't that of the equation as written, since other bonds have changed too (in the path's end, Si54–Cl81 formed, and Si54–Si55 parted).", "eV": {"r²SCAN+rVV10": 3.39, "HSE06-D3(BJ)": 3.47, "rev-vdW-DF2": 3.01, "RPBE": 2.91}, "agreement": "The slab's 3 methods with dispersion span 0.46 eV, or 14% of r²SCAN+rVV10's value.", "zero_point_term_to_add_eV": {"r²SCAN+rVV10": -0.05}}, {"quantity": "largest rise, with further reactions", "definition": "Each method's own largest rise from one state to a later one, between the reactants and the products, among the states that it calculated. In r²SCAN+rVV10 it's from the path's end to the products apart. It isn't that of the equation as written, since other bonds have changed too (in the path's end, Si54–Cl81 formed, and Si54–Si55 parted).", "eV": {"r²SCAN+rVV10": 1.89, "HSE06-D3(BJ)": 1.9, "rev-vdW-DF2": 1.87, "RPBE": 1.34}, "agreement": "The slab's 3 methods with dispersion span 0.03 eV, or 2% of r²SCAN+rVV10's value.", "zero_point_term_to_add_eV": {"r²SCAN+rVV10": -0.04}}, {"quantity": "adsorption energy", "definition": "The energy of the path's start less that of the reactants apart. It's negative where the gas binds, before it reacts. Only places near the reacting sites were searched.", "eV": {"r²SCAN+rVV10": -0.3, "HSE06-D3(BJ)": -0.32, "rev-vdW-DF2": -0.34, "RPBE": 0.11}, "agreement": "The slab's 3 methods with dispersion agree on the sign, and span 0.04 eV, or 13% of r²SCAN+rVV10's value. RPBE, without dispersion, has the opposite sign to r²SCAN+rVV10.", "zero_point_term_to_add_eV": {"r²SCAN+rVV10": 0.01}}, {"quantity": "reaction energy", "definition": "The energy of the products apart less that of the reactants apart. It's negative where the step releases energy. The surface after was relaxed from this path's end, and may not be in its lowest form.", "eV": {"r²SCAN+rVV10": -1.69, "HSE06-D3(BJ)": -1.65, "rev-vdW-DF2": -1.45, "RPBE": -1.32}, "agreement": "The slab's 3 methods with dispersion agree on the sign, and span 0.24 eV, or 14% of r²SCAN+rVV10's value. RPBE, without dispersion, has the same sign as r²SCAN+rVV10.", "zero_point_term_to_add_eV": {"r²SCAN+rVV10": 0.01}}, {"quantity": "reaction energy before anything leaves, with further reactions", "definition": "The energy of the path's end less that of the reactants apart. It isn't that of the equation as written, since other bonds have changed too (in the path's end, Si54–Cl81 formed, and Si54–Si55 parted).", "eV": {"r²SCAN+rVV10": -3.58, "HSE06-D3(BJ)": -3.55, "rev-vdW-DF2": -3.33, "RPBE": -2.66}, "agreement": "The slab's 3 methods with dispersion agree on the sign, and span 0.25 eV, or 7% of r²SCAN+rVV10's value. RPBE, without dispersion, has the same sign as r²SCAN+rVV10.", "zero_point_term_to_add_eV": {"r²SCAN+rVV10": 0.05}}, {"quantity": "desorption energy of what leaves, with further reactions", "definition": "The energy of the products apart less that of the path's end. It includes the surface's relaxation afterwards, and no barrier to it was searched for. It isn't that of the equation as written, since other bonds have changed too (in the path's end, Si54–Cl81 formed, and Si54–Si55 parted).", "eV": {"r²SCAN+rVV10": 1.89, "HSE06-D3(BJ)": 1.9, "rev-vdW-DF2": 1.87, "RPBE": 1.34}, "agreement": "The slab's 3 methods with dispersion agree on the sign, and span 0.03 eV, or 2% of r²SCAN+rVV10's value. RPBE, without dispersion, has the same sign as r²SCAN+rVV10.", "zero_point_term_to_add_eV": {"r²SCAN+rVV10": -0.04}}], "rate_constants": {"about": "log₁₀ of rates in s⁻¹ over one saddle at one site, by harmonic transition-state theory. Each takes its method's energies, and r²SCAN+rVV10's quantum vibrations of the atoms that the zero-point terms cover, with those under 50 cm⁻¹ raised to that. The spread is that of the methods with dispersion. It isn't the whole error, since tunnelling, other paths, anharmonic motion and the other atoms' entropy are left out. None is given where a barrier is too low for the theory, or from a molecule that the method binds by under 3kT. They haven't been checked against measurements, and aren't rates of growth or etching.", "tables": [{"of": "From the gas over the saddle. It's for a free site and an ideal gas at 1 Torr, and holds while adsorbed molecules mostly desorb again. None is given where they would mostly fill the site.", "rates": [{"celsius": 25, "log10_per_second": {"r²SCAN+rVV10": null, "HSE06-D3(BJ)": 3.3, "rev-vdW-DF2": null, "RPBE": -2.2}}, {"celsius": 250, "log10_per_second": {"r²SCAN+rVV10": 4.1, "HSE06-D3(BJ)": 3.0, "rev-vdW-DF2": null, "RPBE": -0.1}}, {"celsius": 600, "log10_per_second": {"r²SCAN+rVV10": 3.6, "HSE06-D3(BJ)": 3.0, "rev-vdW-DF2": 4.4, "RPBE": 1.2}, "spread_in_decades": 1.4}]}, {"of": "From the path's start over the saddle. The molecule can desorb instead, so this doesn't rank gases by how readily they react. Another stretch of the step rises by more than this barrier, so the whole step can be slower.", "rates": [{"celsius": 25, "log10_per_second": {"r²SCAN+rVV10": 10.4, "HSE06-D3(BJ)": 8.3, "rev-vdW-DF2": null, "RPBE": null}}, {"celsius": 250, "log10_per_second": {"r²SCAN+rVV10": 11.1, "HSE06-D3(BJ)": 9.9, "rev-vdW-DF2": null, "RPBE": null}}, {"celsius": 600, "log10_per_second": {"r²SCAN+rVV10": 11.6, "HSE06-D3(BJ)": 10.8, "rev-vdW-DF2": null, "RPBE": null}}]}]}, "notes": ["A separate search over sites and conformers found no product of this equation alone that lies more than 0.05 eV below this path's.", "In the potential, 10 of the 10 paths that were found reached the product with no saddle.", "HSE06-D3(BJ)'s values, and any that build on them, are less sure for the saddle, where r²SCAN+rVV10's gap is under 0.3 eV, since exact exchange on so few k-points can open a false gap."], "states": {"about": "All of these are r²SCAN+rVV10's, unless a key names another method. An atom's number is its place in the cell, and a bonded neighbour is any atom within about 1.3 times the sum of the covalent radii, which at a saddle can be a mere contact. Energies count from the surface before the step, with any arriving gas far away. An imaginary wavenumber is from DFT's curvature along a direction that the optimiser's model gave, so its size is roughly a lower limit. Stiff vibrations are the harmonic ones above 1300 cm⁻¹, of the atoms around the reacting bonds alone. An atom's moment is that within its Voronoi cell. A slab's gap and edges are those of the whole thin slab at its k-points, surface states and underside included, so they aren't the material's own. Those points omit Γ, so they can overstate even the slab's gap, and serve only to compare states. Where a molecule has no bound empty level, its LUMO is a state of its box. The dipole is the whole cell's, and is positive where its positive end is on top. Bader's charges are left out where their basins were doubtful, and on a slab with covalent bonds between like atoms, where their signs can mislead. Hirshfeld's are on another scale, and are usually several times smaller. ", "in_order": [{"state": "the surface before the step", "is": "a minimum", "stiff_vibrations_per_cm": [2159], "bonded_neighbours_Å": {"Si49": "Si41 2.34, Si48 2.34, Si52 2.40"}, "hirshfeld_charges_e": {"Si49": 0.02}, "moments_muB": {"cell": 1.0, "Si49": 0.67}, "gap_eV": {"r²SCAN+rVV10": 1.13, "HSE06-D3(BJ)": 1.48}, "band_edges_from_the_vacuum_eV": {"r²SCAN+rVV10": {"highest_filled": -5.11, "lowest_empty": -3.98}, "HSE06-D3(BJ)": {"highest_filled": -5.3, "lowest_empty": -3.83}}, "dipole_e_Å": 0.03}, {"state": "the arriving gas", "is": "a molecule of Cl₂", "lengths_Å": {"Cl80–Cl81": 1.99}, "bonded_neighbours_Å": {"Cl80": "Cl81 1.99", "Cl81": "Cl80 1.99"}, "hirshfeld_charges_e": {"Cl80": 0.0, "Cl81": 0.0}, "homo_lumo_gap_eV": {"r²SCAN+rVV10": 3.5, "HSE06-D3(BJ)": 4.8}}, {"state": "the path's start", "is": "a minimum", "energy_eV": -0.3, "lengths_Å": {"Si49–Cl80": 3.67, "Cl80–Cl81": 2.03}, "stiff_vibrations_per_cm": [2158], "bonded_neighbours_Å": {"Si49": "Si48 2.34, Si41 2.34, Si52 2.39", "Cl80": "Cl81 2.03", "Cl81": "Cl80 2.03"}, "hirshfeld_charges_e": {"Si49": 0.01, "Cl80": -0.01, "Cl81": 0.03}, "moments_muB": {"cell": 1.0, "Si49": 0.64}, "gap_eV": {"r²SCAN+rVV10": 0.96, "HSE06-D3(BJ)": 1.45}, "dipole_e_Å": -0.06}, {"state": "the saddle", "is": "a saddle", "energy_eV": -0.19, "lengths_Å": {"Si49–Cl80": 3.01, "Cl80–Cl81": 2.17}, "angles_deg": {"Cl81–Cl80–Si49": 92}, "imaginary_wavenumber_per_cm": 246, "stiff_vibrations_per_cm": [2160], "bonded_neighbours_Å": {"Si49": "Si41 2.33, Si48 2.33, Si52 2.38", "Cl80": "Cl81 2.17", "Cl81": "Cl80 2.17"}, "hirshfeld_charges_e": {"Si49": 0.03, "Cl80": -0.08, "Cl81": 0.01}, "moments_muB": {"cell": 1.0, "Si49": 0.52, "Cl80": 0.11}, "gap_eV": {"r²SCAN+rVV10": 0.21, "HSE06-D3(BJ)": 0.66}, "dipole_e_Å": -0.19}, {"state": "the path's end", "is": "a minimum", "energy_eV": -3.58, "lengths_Å": {"Si49–Cl80": 2.08, "Cl80–Cl81": 3.19}, "stiff_vibrations_per_cm": [2173], "bonded_neighbours_Å": {"Si49": "Cl80 2.08, Si41 2.37, Si48 2.37, Si52 2.39", "Cl80": "Si49 2.08", "Cl81": "Si54 2.06"}, "hirshfeld_charges_e": {"Si49": 0.1, "Cl80": -0.11, "Cl81": -0.1}, "moments_muB": {"cell": 1.0, "Si55": 0.55}, "gap_eV": {"r²SCAN+rVV10": 1.21, "HSE06-D3(BJ)": 1.57}, "dipole_e_Å": -0.18, "other_bonds_since_the_reactants": "Si54–Cl81 formed, and Si54–Si55 parted"}, {"state": "the surface after the step", "is": "a minimum", "lengths_Å": {"Si49–Cl80": 2.08}, "stiff_vibrations_per_cm": [2162], "bonded_neighbours_Å": {"Si49": "Cl80 2.08, Si41 2.35, Si48 2.35, Si52 2.41", "Cl80": "Si49 2.08"}, "hirshfeld_charges_e": {"Si49": 0.1, "Cl80": -0.12}, "gap_eV": {"r²SCAN+rVV10": 1.67, "HSE06-D3(BJ)": 2.1}, "band_edges_from_the_vacuum_eV": {"r²SCAN+rVV10": {"highest_filled": -5.46, "lowest_empty": -3.78}, "HSE06-D3(BJ)": {"highest_filled": -5.71, "lowest_empty": -3.61}}, "dipole_e_Å": -0.09}, {"state": "the leaving gas", "is": "an atom of Cl", "bonded_neighbours_Å": {"Cl81": "none"}, "hirshfeld_charges_e": {"Cl81": 0.0}, "moments_muB": {"molecule": 1.0, "Cl81": 1.0}}]}, "structures": {"about": "Positions in Å of the reacting groups and the atoms that hold them, with the vacuum along +z. The minima and saddles are r²SCAN+rVV10's. The slab is periodic in its plane, so two bonded atoms may be printed a cell apart.", "the path's start": "Si41 4.15 6.73 13.73; Si48 1.42 4.00 13.72; Si49 3.24 4.91 14.88; Si52 4.94 3.22 14.93; Si54 -0.52 8.68 14.90; Cl80 3.24 6.67 18.11; Cl81 1.67 7.47 17.11", "the saddle": "Si41 4.15 6.73 13.73; Si48 1.43 4.00 13.73; Si49 3.27 4.88 14.86; Si52 4.95 3.20 14.93; Si54 -0.55 8.70 14.85; Cl80 2.65 5.93 17.61; Cl81 1.11 7.27 16.86", "the path's end": "Si41 4.16 6.70 13.76; Si48 1.45 4.00 13.77; Si49 3.31 4.84 14.95; Si52 5.00 3.15 14.88; Si54 -0.16 8.31 14.99; Cl80 3.10 5.06 17.01; Cl81 0.87 7.26 16.44"}, "notes_on_the_results": {"doubts": ["By the path's end, Si54–Cl81 formed, and Si54–Si55 parted too. The equation doesn't show that, and the energies include it."]}, "run_times": ["r²SCAN+rVV10 relaxation in VASP, with the learned potential PET-MAD choosing the steps (79 atoms): 861 s on 16 vCPUs (AMD EPYC).", "r²SCAN+rVV10 single point in VASP, after a rough start in RPBE, 8 runs (79 to 81 atoms): 306 to 872 s each on 32 vCPUs (AMD EPYC).", "search for the step's paths with the learned potential PET-MAD and D3(BJ) (81 atoms): 723 s on 16 vCPUs (AMD EPYC).", "starts for a second search with the learned potential PET-MAD and D3(BJ) (81 atoms): 382 s on 8 vCPUs (Intel Xeon).", "searches for saddles and their ends with a learned potential, and not DFT (81 atoms): 26 s on one shared H100.", "r²SCAN+rVV10 relaxation in VASP, with the learned potential PET-MAD choosing the steps, 4 runs (79 to 80 atoms): 429 to 1,204 s each on 32 vCPUs (AMD EPYC, Intel Xeon).", "r²SCAN+rVV10 relaxation of a molecule in VASP, with the learned potential PET-MAD choosing the steps, 2 runs (1 to 2 atoms): 92 to 99 s each on 8 vCPUs (AMD EPYC).", "r²SCAN+rVV10 single point of a molecule in VASP, after a rough start in RPBE, 2 runs (1 to 2 atoms): 130 to 266 s each on 8 vCPUs (AMD EPYC).", "r²SCAN+rVV10 search for saddles and their ends in VASP, with the learned potential PET-MAD choosing the steps (81 atoms): 11,710 s on 32 vCPUs (AMD EPYC).", "search for the lowest product with the learned potential PET-MAD and D3(BJ) (81 atoms): 93 s on 16 vCPUs (Intel Xeon).", "first guesses at the step's saddles with the learned potential PET-MAD and D3(BJ) (81 atoms): 159 s on 16 vCPUs (Intel Xeon).", "relaxations with a learned potential, and not DFT (80 atoms): 13 s on one shared H100.", "checks of the proposed structures with the learned potential PET-MAD and D3(BJ) (81 atoms): 15 s on 8 vCPUs (AMD EPYC).", "rev-vdW-DF2 single point of a molecule in VASP, after a rough start in RPBE, 2 runs (1 to 2 atoms): 137 to 163 s each on 8 vCPUs (AMD EPYC, Intel Xeon).", "RPBE single point of a molecule in VASP, after a rough start in RPBE, 2 runs (1 to 2 atoms): 50 to 61 s each on 8 vCPUs (AMD EPYC, Intel Xeon).", "HSE06-D3(BJ) single point of a molecule in VASP, after a rough start in RPBE, 2 runs (1 to 2 atoms): 31 to 149 s each on 8 vCPUs (AMD EPYC, Intel Xeon).", "rev-vdW-DF2 single point in VASP, after a rough start in RPBE, 5 runs (79 to 81 atoms): 273 to 561 s each on 16 vCPUs (AMD EPYC, Intel Xeon).", "RPBE single point in VASP, after a rough start in RPBE, 5 runs (79 to 81 atoms): 177 to 377 s each on 16 vCPUs (AMD EPYC, Intel Xeon).", "HSE06-D3(BJ) single point in VASP, after a rough start in RPBE, 5 runs (79 to 81 atoms): 840 to 1,585 s each on 32 vCPUs (AMD EPYC, Intel Xeon).", "r²SCAN+rVV10 force constants by finite differences in VASP, 5 runs (79 to 81 atoms): 3,489 to 6,846 s each on 32 vCPUs (AMD EPYC, Intel Xeon).", "r²SCAN+rVV10 force constants by finite differences in VASP, 2 runs (1 to 2 atoms): 271 to 495 s each on 8 vCPUs (AMD EPYC, Intel Xeon)."]}